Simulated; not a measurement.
{"formula": "Cu2MgSnTe4", "space_group": "P-42m", "property": "phonon spectrum", "method": {"name": "harmonic phonons by finite displacements in r²SCAN+rVV10", "program": "The DFT code for the forces and phonopy 4.13 for the interpolation, with our own scripts for the force constants and sums", "known_error": "In our tests on crystals that r²SCAN makes metals without moments, the entropy at 298 K was typically 2% from the measured one and at worst 13% too low (13 crystals), the highest optical frequency at Γ, without any longitudinal shift, typically 4% and at worst 14% (14), and the zone's boundary wasn't tested."}, "notes": ["The force constants are from frozen waves at 6 distinct wavevectors, on a superlattice that is at least 12 Å across.", "The electrons are smeared by 0.15 eV, which weakens any anomaly that comes from the Fermi surface.", "The sums over the modes are given whether or not the crystal survives to each temperature, and leave out anharmonicity, thermal expansion and the electrons' part.", "The k-points can move a metal's low modes far: in our tests a denser mesh raised one by half in one metal, and made a large imaginary one real in another.", "An instability that the Fermi surface causes between the calculated wavevectors could be missed, as could a weak one to a uniform strain.", "The Debye temperature is that of a Debye spectrum with the same mean frequency, and can lie far from the usual one, which rests on the sound waves.", "The dispersion's lines are in the reciprocal axes of the conventional cell, and run from Γ up to the wave that doubles the primitive cell. A point with * is interpolated, which is least sure for the lowest branches, and can make a real mode imaginary.", "The values leave out spin–orbit coupling.", "The remaining notes are on the crystal's structure and ground state.", "r²SCAN+rVV10 puts Cu's and Ag's filled d levels too high, so such a compound's gap is typically 0.6 to 1.1 eV too narrow, and can close."], "caution": "Some of these results are doubtful; see the notes after them.", "values": {"has_imaginary_modes": false, "highest_frequency_cm-1": 292, "optical_frequencies_at_gamma_cm-1": [48, 48, 48, 49, 58, 58, 132, 140, 140, 141, 154, 154, 159, 167, 167, 173, 173, 175, 253, 253, 287], "frequencies_at_zone_boundary_cm-1": {"A": [30, 36, 36, 37, 37, 38, 44, 44, 120, 122, 122, 132, 151, 154, 154, 158, 168, 171, 172, 172, 179, 253, 253, 286], "Z": [34, 34, 50, 50, 60, 69, 70, 70, 88, 92, 121, 131, 151, 151, 151, 163, 169, 169, 170, 170, 184, 248, 248, 292], "M": [35, 43, 46, 46, 61, 61, 69, 74, 105, 111, 111, 112, 151, 157, 158, 158, 166, 169, 169, 172, 184, 249, 249, 289], "X": [41, 43, 44, 49, 65, 67, 70, 70, 79, 102, 123, 127, 140, 141, 165, 166, 167, 169, 170, 173, 184, 248, 261, 279], "R": [42, 42, 47, 50, 61, 61, 67, 77, 102, 107, 108, 115, 143, 146, 164, 164, 168, 171, 172, 175, 178, 251, 255, 280]}, "dispersion_cm-1": {"(ζ, 0, 0)": {"ζ = 0": [0, 0, 0, 48, 48, 48, 49, 58, 58, 132, 140, 140, 141, 154, 154, 159, 167, 167, 173, 173, 175, 253, 253, 287], "ζ = 1/8*": [13, 14, 24, 48, 50, 51, 52, 58, 60, 130, 135, 138, 139, 152, 158, 160, 167, 168, 173, 175, 175, 252, 254, 286], "ζ = 1/4*": [25, 27, 46, 48, 54, 58, 58, 61, 65, 122, 129, 134, 139, 148, 163, 163, 167, 169, 171, 174, 179, 251, 257, 283], "ζ = 3/8*": [35, 38, 46, 52, 63, 64, 65, 67, 72, 110, 125, 130, 139, 144, 165, 166, 166, 169, 170, 174, 182, 249, 260, 281], "ζ = 1/2": [41, 43, 44, 49, 65, 67, 70, 70, 79, 102, 123, 127, 140, 141, 165, 166, 167, 169, 170, 173, 184, 248, 261, 279]}, "(ζ, ζ, 0)": {"ζ = 0": [0, 0, 0, 48, 48, 48, 49, 58, 58, 132, 140, 140, 141, 154, 154, 159, 167, 167, 173, 173, 175, 253, 253, 287], "ζ = 1/8*": [16, 19, 35, 50, 51, 52, 56, 59, 62, 128, 132, 135, 139, 154, 156, 162, 168, 168, 173, 173, 176, 253, 254, 286], "ζ = 1/4*": [28, 38, 51, 53, 56, 59, 61, 67, 73, 119, 119, 127, 141, 154, 157, 165, 167, 170, 172, 173, 179, 252, 254, 284], "ζ = 3/8*": [34, 47, 50, 52, 54, 60, 68, 74, 92, 112, 112, 120, 146, 154, 157, 163, 166, 170, 170, 172, 182, 250, 251, 287], "ζ = 1/2": [35, 43, 46, 46, 61, 61, 69, 74, 105, 111, 111, 112, 151, 157, 158, 158, 166, 169, 169, 172, 184, 249, 249, 289]}, "(0, 0, ζ)": {"ζ = 0": [0, 0, 0, 48, 48, 48, 49, 58, 58, 132, 140, 140, 141, 154, 154, 159, 167, 167, 173, 173, 175, 253, 253, 287], "ζ = 1/8*": [13, 13, 25, 49, 49, 51, 52, 60, 60, 128, 135, 140, 144, 153, 153, 160, 168, 168, 173, 173, 177, 252, 252, 288], "ζ = 1/4*": [24, 24, 47, 50, 50, 55, 60, 64, 64, 118, 129, 136, 148, 152, 152, 161, 168, 168, 172, 172, 180, 251, 251, 290], "ζ = 3/8*": [31, 31, 50, 50, 59, 64, 68, 68, 73, 106, 124, 133, 150, 151, 151, 163, 168, 168, 170, 170, 183, 249, 249, 291], "ζ = 1/2": [34, 34, 50, 50, 60, 69, 70, 70, 88, 92, 121, 131, 151, 151, 151, 163, 169, 169, 170, 170, 184, 248, 248, 292]}}, "density_of_states": {"bin_width_cm-1": 20, "percent_of_modes": [0, 6, 20, 9, 2, 7, 7, 11, 25, 1, 0, 0, 8, 0, 4]}, "mean_frequency_cm-1": 130, "mean_frequency_by_element_cm-1": {"Cu": 123, "Mg": 237, "Sn": 124, "Te": 109}, "debye_temperature_of_the_mean_frequency_K": 250, "widest_gap_cm-1": 64, "branch_groups": [{"branches": 21, "range_cm-1": [0, 184], "kinetic_energy_percent": {"Te": 55, "Cu": 29, "Sn": 14}}, {"branches": 2, "range_cm-1": [248, 261], "kinetic_energy_percent": {"Mg": 86, "Te": 14}}, {"branches": 1, "range_cm-1": [279, 292], "kinetic_energy_percent": {"Mg": 87, "Te": 12}}], "zero_point_energy_meV_per_atom": 24.2, "vibrational_free_energy_meV_per_atom": {"50 K": 23, "100 K": 16, "200 K": -10, "298 K": -48, "600 K": -207, "1000 K": -478}, "vibrational_entropy_J_per_K_mol_atoms": {"50 K": 7.4, "100 K": 17.6, "200 K": 32.1, "298 K": 41.4, "600 K": 58.5, "1000 K": 71.2}, "isochoric_heat_capacity_J_per_K_mol_atoms": {"50 K": 10.8, "100 K": 18.4, "200 K": 22.8, "298 K": 23.9, "600 K": 24.7, "1000 K": 24.8}, "isochoric_specific_heat_at_298_K_J_per_g_K": 0.245, "mean_on_site_force_constant_N_per_m": {"Cu": 65, "Mg": 87, "Sn": 133, "Te": 113}, "rms_displacement_along_one_axis_at_298_K_Å": {"Cu": 0.14, "Mg": 0.132, "Sn": 0.113, "Te": 0.116}, "rms_displacement_along_one_axis_at_0_K_Å": {"Cu": 0.054, "Mg": 0.062, "Sn": 0.041, "Te": 0.041}, "rms_displacement_by_axis_at_298_K_Å": {"Cu": {"c": 0.145, "perpendicular to c": 0.137}, "Mg": {"c": 0.131, "perpendicular to c": 0.133}, "Sn": {"c": 0.108, "perpendicular to c": 0.115}, "Te": {"c": 0.113, "perpendicular to c": 0.117}}}, "structure": {"cell": {"a": 6.187, "c": 6.165}, "sites": [["Cu", "2e", 0.5, 0, 0], ["Mg", "1b", 0.5, 0.5, 0.5], ["Sn", "1c", 0, 0, 0.5], ["Te", "4n", 0.2534, 0.2534, 0.2196]], "relaxed_in": "r²SCAN+rVV10", "starting_structure": "a calculated one from the Open Quantum Materials Database"}, "ground_state": {"method": "r²SCAN+rVV10", "program": "dft", "energy_above_hull_meV_per_atom": 35, "magnetic_order": "none"}, "notes_on_the_results": {"notes": ["The zone's boundary is listed only where a wave doubles the cell. The softest mode there has 64% of its kinetic energy on Te and 36% on Cu, and moves the atoms mostly perpendicular to c. Cu moves furthest.", "It's calculated as a metal, without LO–TO splitting, so if the real crystal has a gap, the top of each band of modes may be too low."]}, "run_times": {"this_property": ["r²SCAN+rVV10 single point (8 atoms, 384 k-points): 36 s on 4 vCPUs (AMD EPYC).", "r²SCAN+rVV10 single point, 35 runs: from 17 s (8 atoms, 384 k-points) to 2.4 min (16 atoms, 192 k-points) on 16 vCPUs, summing to 28 min.", "phonopy, phonon spectrum and thermal properties from given force constants (8 atoms): 2 s on 4 vCPUs (AMD EPYC).", "phonopy, phonon density of states from given force constants (8 atoms): 2 s on 4 vCPUs (AMD EPYC).", "phonopy, phonon dispersion from given force constants (8 atoms): 2 s on 4 vCPUs (AMD EPYC).", "Together these used 7.5 vCPU-hours."]}}